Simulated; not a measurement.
{"material": "amorphous Si₃₈H₃₅C₂₇ at 2.136 g/cm³", "nominal_atomic_percent": {"C": 27.0, "H": 35.0, "Si": 38.0}, "how_its_cells_were_made": "Learned potentials (NEPs) cooled 6 melts of about 132 atoms (starting temperature 3200 to 3700 K) at 7.1 to 32 K/ps, at the stated density. Of several coolings of each, the amorphous one of lowest energy was annealed by the learned potential PET-MAD. The amorphous ones were 1 from NEP89 and 5 from the NEP fitted to PBEsol. VASP, in r²SCAN+rVV10 without spin, then relaxed each glass's atoms at 0 K. Springs hindered gas molecules from forming while it was hot. The density is an input. So fast a quench leaves far more dangling bonds than a real film has, and the composition may really crystallise or unmix.", "caution": "Some of these results are doubtful; see the notes after them.", "cell": "Number 6 of 6. One cell's values scatter about the glass's.", "atoms_in_the_cell": {"C": 35, "H": 46, "Si": 50}, "structure": {"method": "A learned potential's quench, last relaxed in r²SCAN+rVV10 by our DFT code.", "cubic_cell_side_angstrom": 11.33, "positions_angstrom": {"C": [[8.99, 9.85, 2.64], [9.61, 6.53, 1.3], [9.51, 4.22, 3.05], [10.66, 0.22, 0.47], [10.82, 7.22, 3.73], [2.16, 5.83, 5.03], [1.17, 5.29, 8.37], [9.35, 1.53, 2.61], [6.04, 2.45, 2.08], [3.9, 6.22, 1.07], [8.01, 2.03, 7.09], [11.09, 8.73, 0.84], [7.1, 0.6, 4.3], [1.08, 6.29, 11.15], [4.22, 1.35, 11.09], [5.12, 1.04, 6.76], [4.88, 7.2, 3.95], [1.14, 5.07, 2.21], [7.95, 6.54, 4.5], [2.21, 8.94, 4.97], [4.12, 4.54, 3.47], [7.04, 0.28, 0.92], [2.51, 3.83, 10.88], [6.78, 5.33, 1.98], [3.77, 6.54, 9.72], [10.97, 3.21, 0.22], [6.8, 3.69, 4.66], [6.83, 6.6, 8.74], [5.56, 4.2, 10.7], [3.69, 2.79, 8.44], [2.12, 7.95, 2.58], [9.94, 7.03, 9.6], [6.52, 1.89, 9.33], [0.61, 10.77, 2.93], [8.25, 3.08, 0.15]], "H": [[7.01, 6.13, 7.75], [7.86, 8.9, 9.69], [4.61, 2.03, 4.28], [1.64, 3.56, 6.42], [0.64, 9.98, 9.92], [1.51, 8.04, 9.15], [5.76, 7.85, 11.14], [1.84, 3.12, 4.1], [11.15, 4.91, 5.93], [4.51, 0.11, 2.14], [3.24, 2.67, 5.78], [9.3, 8.68, 5.41], [3.61, 8.85, 0.15], [6.39, 9.22, 2.07], [1.02, 2.66, 8.75], [2.33, 0.59, 7.3], [1.78, 0.35, 5.2], [5.01, 8.65, 8.61], [10.19, 0.68, 8.27], [2.18, 10.09, 0.87], [4.23, 9.73, 3.04], [2.78, 10.38, 10.31], [4.67, 6.83, 7.12], [6.32, 8.08, 6.17], [1.26, 0.28, 2.63], [2.68, 7.57, 7.26], [7.26, 9.22, 4.59], [9.22, 10.66, 5.37], [2.93, 2.43, 1.89], [9.77, 0.68, 0.03], [8.67, 0.6, 10.07], [8.55, 8.26, 7.52], [4.22, 0.11, 4.32], [9.72, 5.15, 7.62], [7.93, 8.95, 0.28], [1.33, 9.57, 7.5], [0.66, 1.21, 9.84], [11.15, 2.37, 4.6], [5.21, 10.34, 10.05], [11.25, 10.22, 5.56], [3.7, 9.75, 7.16], [10.61, 2.81, 7.2], [9.58, 9.86, 10.06], [10.14, 6.74, 6.34], [5.6, 10.03, 5.58], [7.11, 10.79, 7.91]], "Si": [[0.51, 1.53, 11.28], [2.08, 6.52, 1.43], [2.7, 2.17, 0.43], [9.69, 3.52, 10.13], [7.54, 9.87, 1.38], [9.65, 2.05, 8.04], [5.43, 0.12, 5.16], [4.41, 2.81, 6.69], [4.29, 7.57, 11.21], [7.97, 5.99, 0.73], [10.75, 7.14, 11.22], [7.64, 1.4, 10.78], [1.2, 4.98, 6.47], [6.5, 7.47, 4.84], [5.32, 3.15, 3.62], [8.22, 10.38, 4.31], [1.32, 7.42, 4.21], [4.94, 2.61, 9.86], [2.08, 3.64, 9.01], [6.68, 0.88, 7.78], [7.85, 2.2, 5.24], [2.49, 8.96, 6.79], [0.99, 4.5, 0.4], [3.55, 8.56, 3.63], [1.24, 9.37, 1.77], [5.92, 4.45, 6.18], [4.99, 5.9, 2.49], [10.66, 5.64, 2.68], [10.25, 11.25, 2.25], [3.95, 5.07, 10.92], [7.05, 5.17, 9.89], [10.5, 5.45, 8.87], [4.11, 5.73, 4.96], [10.82, 9.99, 10.85], [3.98, 11.18, 9.99], [9.78, 2.63, 4.07], [7.81, 4.97, 3.59], [8.38, 7.75, 8.91], [5.06, 7.17, 8.51], [1.1, 10.46, 4.7], [6.58, 3.74, 0.88], [9.97, 8.22, 2.25], [7.22, 3.36, 8.23], [7.46, 1.25, 2.53], [9.53, 7.25, 5.1], [2.23, 4.47, 3.61], [5.29, 0.95, 1.2], [9.58, 3.02, 1.49], [3.63, 0.88, 7.95], [1.88, 6.65, 9.48]]}}, "density": {"method": "It's an input.", "g_per_cm3": 2.14}, "pressure": {"method": "The static pressure at that density, in r²SCAN+rVV10 by our DFT code.", "known_error": "It was within 1.5 GPa of VASP's in 19 films. It depends on the quench, and isn't a prediction of a deposited film's stress.", "gpa": -0.8}, "thermal_conductivity": {"method": "Calculated by the harmonic theory of Allen and Feldman, in r²SCAN+rVV10 without spin, by our plane-wave PAW DFT code. That relaxed the cell's atoms again at its volume, to 0.003 eV/Å, and found its force constants by perturbation theory, at 500 eV and the k-point (¼, ¼, ¼). They were interpolated to 4×4×4 wavevectors, with the long-ranged forces of the Born charges. A mode's diffusivity sums its couplings to the others by the heat flux, and we gave that sum's delta function a Gaussian's standard deviation of 1.7 meV, which is four spacings of the lower half of the modes. The modes have Bose–Einstein statistics, and the structure is frozen at every temperature. Anharmonicity, the long free paths of sound waves, any electrons' heat and a film's interfaces are left out.", "known_error": "It failed its check, and can read far too low. For 17 films of silicon nitride, silicon and carbon at room temperature, it gave a median 0.7 of the measured value, and 0.4 to 1.0 for eight in ten. It told them apart no better than one constant does. Hydrogenated silicon came out at a third of the measured value, and a bulk diamond-like carbon at under a tenth. Three carbon films read 0.8 to 1.5 at room temperature, and 0.4 to 0.9 at 100 K.", "cautions": ["Some of these results are doubtful; see the notes after them."], "at_300_k_w_per_m_k": 0.736, "along_x_y_and_z_at_300_k_w_per_m_k": [0.885, 0.597, 0.726], "by_temperature_w_per_m_k": {"100 K": 0.321, "150 K": 0.474, "200 K": 0.587, "250 K": 0.671, "300 K": 0.736, "400 K": 0.824, "500 K": 0.877, "600 K": 0.911}, "notes_on_the_results": {"cautions": ["In this cell, halving or doubling the Gaussian changes the value at 100 K by 12%."]}}, "dielectric_response": {"method": "Perturbation theory in r²SCAN+rVV10 by our DFT code, on a shifted 2×2×2 mesh, with the ions' part from the harmonic modes at Γ. One soft mode can dominate that part in a cell.", "known_error": "These weren't checked against measurements, and defect levels in a quenched cell's gap can inflate them. In 16 cells the electronic constant was a median 7% above that of a method in VASP, and the static one 11%.", "electronic_dielectric_constant": 5.7, "static_dielectric_constant": 8.43, "mean_born_charges_e": {"C": -2.41, "H": -0.48, "Si": 2.13}}, "notes_on_the_results": {"caution": ["Some or all of this glass's cells have partly unmixed, into domains about as wide as a cell. So the values can depend on the cell's size, and needn't be a uniform glass's."]}, "run_times": ["r²SCAN+rVV10 relaxation, perturbation theory with a field and Allen–Feldman sums in our DFT code (131 atoms): 931 s on 16 vCPUs (AMD EPYC)."]}